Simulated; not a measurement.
{"formula": "Cs2PtHg", "space_group": "P-3m1", "property": "plasma frequency and Fermi velocity", "method": {"name": "r²SCAN", "program": "The DFT code and BoltzTraP2 26.3.1", "known_error": "In our tests on 28 metals, its plasma frequencies missed the measured ones by 13% in the median and were mostly too high, most of all in the magnets Fe and FeSn, at 1.7 and 2.6 times the measured."}, "notes": ["BoltzTraP2 interpolated the bands from 16520 irreducible k-points. The sums over the Fermi surface are at 300 K, without spin–orbit coupling. The plasma frequency is Drude's, unscreened. All electrons are taken to have one mean free path λ, which isn't calculated. Correlations that make electrons heavier are left out."], "structure": {"cell": {"a": 5.965, "c": 5.315}, "sites": [["Cs", "2d", "1/3", "2/3", 0.1904], ["Pt", "1a", 0, 0, 0], ["Hg", "1b", 0, 0, 0.5]], "relaxed_in": "r²SCAN", "starting_structure": "a calculated one from the Alexandria database"}, "values": {"plasma_frequency_eV": 2.85, "rms_fermi_velocity_1e5_m_per_s": 5.49, "resistivity_times_mean_free_path_1e-16_ohm_m2": 37.5, "lowest_plasma_frequency_eV": 1.37, "highest_plasma_frequency_eV": 4.54, "resistivity_times_mean_free_path_along_best_axis_1e-16_ohm_m2": 16.0, "resistivity_times_mean_free_path_along_worst_axis_1e-16_ohm_m2": 114}, "ground_state": {"method": "r²SCAN", "program": "dft", "energy_above_hull_meV_per_atom": 0, "magnetic_order": "none"}, "notes_on_the_results": {"notes": ["The plasma frequency is 1.37 eV in the ab plane and 4.54 along c, with a root mean square of 2.85. On their own k-mesh, these sums have 0.42 states per eV and atom at the Fermi level.", "The resistivity times λ is 114 × 10⁻¹⁶ Ω m² in the ab plane and 16.0 along c, with a harmonic mean of 37.5.", "The remaining notes are on the crystal's structure and ground state.", "Spin–orbit coupling takes the ground state's density of states at the Fermi level from 0.35 to 0.27 per eV per atom."]}, "run_times": {"this_property": ["r²SCAN single point with band energies, 2 runs (4 atoms, 384 k-points): 6 s (bands at 70 k-points) and 7 s (bands at 162 k-points) on 4 vCPUs (AMD EPYC).", "r²SCAN single point with band energies, 17 runs (4 atoms, 384 k-points): from 4 s (bands at 320 k-points) to 50 s (bands at 3,304 k-points) on 16 vCPUs, summing to 5.2 min.", "BoltzTraP2, band interpolation and Boltzmann transport, 5 runs (4 atoms, 3 bands): from 4 s (70 irreducible k-points) to 75 s (2,952 irreducible k-points) on 4 vCPUs (AMD EPYC), summing to 98 s.", "BoltzTraP2, band interpolation and Boltzmann transport, 2 runs (4 atoms, 3 bands): 5.1 min (8,096 irreducible k-points) and 21 min (16,520 irreducible k-points) on 32 vCPUs.", "Together these used 16 vCPU-hours."]}}